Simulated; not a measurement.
{"formula": "Pd9Sn2Te", "space_group": "P4/mmm", "property": "electric field gradients and quadrupole couplings", "method": {"name": "r²SCAN", "program": "our DFT code", "known_error": "In our tests on 74 crystals, 83 quadrupole couplings of various elements lay typically 10% from the measured ones, and within 25% four times in five, though small ones can be far off."}, "notes": ["The gradients are for atoms at rest. Vzz is the tensor's principal value of largest size. A coupling is the size of eQVzz/h, for the isotope's tabulated quadrupole moment Q (Stone, IAEA, INDC(NDS)-0833, 2021). A site's number counts its element's sites in the structure's order.", "Spin–orbit coupling is left out, which can move the gradients at and beside Sn and Te. In our tests it moved some heavy elements' by next to nothing, and Bi's in Bi₂Se₃ by over half."], "caution": "Some of these results are doubtful; see the notes after them.", "structure": {"cell": {"a": 4.025, "c": 12.058}, "sites": [["Pd", "1a", 0, 0, 0], ["Pd", "2e", 0, 0.5, 0.5], ["Pd", "2g", 0, 0, 0.3349], ["Pd", "4i", 0, 0.5, 0.172], ["Sn", "2h", 0.5, 0.5, 0.3355], ["Te", "1c", 0.5, 0.5, 0]], "relaxed_in": "r²SCAN", "starting_structure": "a calculated one from the Alexandria database"}, "values": {"sites": {"Pd1": {"Vzz_1e21_V_per_m2": -6.17, "asymmetry": 0.0, "Vzz_axis": "along c", "isotope": "105Pd", "quadrupole_coupling_size_MHz": 98.4, "highest_NQR_line_MHz": 29.5}, "Pd2": {"Vzz_1e21_V_per_m2": -8.5, "asymmetry": 0.12, "Vzz_axis": "at right angles to c", "isotope": "105Pd", "quadrupole_coupling_size_MHz": 136, "highest_NQR_line_MHz": 40.6}, "Pd3": {"Vzz_1e21_V_per_m2": -7.65, "asymmetry": 0.0, "Vzz_axis": "along c", "isotope": "105Pd", "quadrupole_coupling_size_MHz": 122, "highest_NQR_line_MHz": 36.6}, "Pd4": {"Vzz_1e21_V_per_m2": -7.81, "asymmetry": 0.15, "Vzz_axis": "at right angles to c", "isotope": "105Pd", "quadrupole_coupling_size_MHz": 125, "highest_NQR_line_MHz": 37.2}, "Sn": {"Vzz_1e21_V_per_m2": -1.08, "asymmetry": 0.0}, "Te": {"Vzz_1e21_V_per_m2": 12.9, "asymmetry": 0.0}}}, "ground_state": {"method": "r²SCAN", "program": "our DFT code", "energy_above_hull_meV_per_atom": 41, "magnetic_order": "none"}, "notes_on_the_results": {"notes": ["At Pd1, a coarser mesh of k-points changes the gradient by 6%.", "By Löwdin's projections, Pd2's d orbitals hold 9.38 electrons, and dxy + dx²−y² − (dxz + dyz)/2 − dz² is −0.06, with z along the axis of Vzz; Pd3's d orbitals hold 9.38 electrons, and dxy + dx²−y² − (dxz + dyz)/2 − dz² is −0.06, with z along the axis of Vzz; Pd4's d orbitals hold 9.41 electrons, and dxy + dx²−y² − (dxz + dyz)/2 − dz² is −0.06, with z along the axis of Vzz. These counts move charge from anions to cations, so they compare only between sites with like neighbours, and to about 0.03 electron. A positive imbalance makes Vzz more positive, but uneven p orbitals, which aren't counted, often outweigh it.", "The gradient at Pd1, Pd2, Pd3 and Pd4 is what is left of large parts that cancel. In our repeats of gradients over 0.3 × 10²¹ V/m² that passed our other checks, our DFT code's and VASP's sizes differed by over a quarter at 3 of 36 sites of Pd and 12 of 55 of Pt.", "At Sn and Te, a coarser mesh of k-points may change the gradient by up to a quarter, or by 0.04 × 10²¹ V/m² where it is small."]}, "run_times": {"this_property": ["Our DFT code, r²SCAN single point with electric field gradients (12 atoms, 968 k-points): 12 s on 16 vCPUs (AMD EPYC).", "Our DFT code, r²SCAN single point with electric field gradients (12 atoms, 432 k-points): 37 s on 4 vCPUs (Intel Xeon).", "Our DFT code, r²SCAN single point (12 atoms, 432 k-points): 44 s on 4 vCPUs (AMD EPYC).", "Together these used 8.6 vCPU-minutes."]}}